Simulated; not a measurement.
{"material": "Hf0.5Zr0.5O2 with Si on 6.25% of the cation sites, as a (001) film at +3% biaxial strain", "series": ["Hf0.5Zr0.5O2 with 2 Si on cation sites, in a cell of 32 formula units, as a (001) film: the strain changes", "Fluorite oxides with 2 Si on cation sites, in a cell of 32 formula units, as a (001) film at +3% strain: the host changes", "Hf0.5Zr0.5O2 with 2 X on cation sites, in a cell of 32 formula units, as a (001) film at +3% strain: the element X changes"], "method": "Plane-wave PAW DFT in our DFT code, with static nuclei, in a neutral periodic cell of 32 formula units, Hf15Zr15Si2O64. Structures were searched with the learned potential PET-MAD, which also proposed the steps, and relaxed on r²SCAN+rVV10's forces at the k-point (¼, ¼, ¼). Values in r²SCAN, PBEsol and LDA are each relaxed again in that functional, on its own lattice, and HSE06's are single points on the r²SCAN+rVV10 structures. Energies, gaps and charges are taken on four k-points that include Γ, after a search for lower electronic states, which also tries spin in the main method, and in the others if the gap is narrow. A gap is between the last filled and the first empty level there, a defect's included. The smooth cutoff is centred at 570 eV, or 510 eV in HSE06. The film is a bulk cell with no surfaces, whose plane is held at this strain from the same composition's stress-free polar phase (positive is tensile). It can stretch and shear out of that plane. The polar phase's long axis is a, its polar and spacer layers alternate along b, and its polar axis is c. Space groups are those of the pure oxides. Each phase was tested for a plateau by relaxing its atoms further, towards 0.001 eV/Å, and then its cell if they moved, and any fall of over 0.5 meV per formula unit was kept. The cations are in one fixed quasi-random arrangement. Coordinations are Hoppe's effective ones, with their weighted bond lengths. The search for the tetragonal phase leans against forms in which Hf and Zr lose their eighth bond, and of two searches for a sevenfold phase, one that keeps it whole is preferred to one that half collapses. Each rival phase is clamped to the same plane, in the lowest of the orientations that fit it best. The polar phase has the film's named orientation, and is listed again in its own lowest one, which is the fair match for its rivals. Lattices are in the first one's axes. The orientations that are tried follow the pure phase's shape and symmetry, so with dopants or vacancies an untried one can lie lower. The other methods keep the main one's orientations, which needn't be their lowest, as the functionals differ in how far they favour a denser one. A phase that wasn't found may last in an orientation that fits less well. Two cells' levels are lined up by the mean electrostatic potential at their O atoms. There is no vibrational, surface or interface energy.", "known_errors": ["The checks against measurements give mean differences, for r²SCAN+rVV10 unless another method is named. Our marks were set beforehand. A value's is in brackets, and changes between compositions or stresses have to be within 50% of their size, with 80% going the right way.", "The polar phase's lattice constants, against measured ones of HfO2 with Ce, Y or Zr and of ZrO2: 0.6% off on 16 values (mark 1%). This met our marks.", "The HSE06 gap, against a film of Hf0.5Zr0.5O2: 6% too high on 1 value (mark 10%). This met our marks.", "The tetragonal phase's energy over the monoclinic's at 0 K, against the heats of that change in hot HfO2 and ZrO2: 28% too high on 2 values (mark 30%); the change is 98% off. This missed our marks.", "Whether the dopants with which one lab found a high remanent polarisation (Y, La, Sr, Ba, Nd, Sm and Er) favour polar over monoclinic HfO2, at 6.25%, more than those with a low one (Al, Ga, In, Mg, Co and Ni): 42 of 42 pairs go the right way. This met our marks. The order within either group wasn't tested.", "Which way HfO2's phases move with more Y, Sr, Ba, Mg or Ce, against experiment: 5 of 6 go the right way. This met our marks. The wrong one is Mg's.", "Other dopants weren't checked, nor the effects of vacancies or strain.", "VASP's r²SCAN+rVV10 differs by 6% on 23 energies (of 36 meV per formula unit on average).", "In undoped crystals, on 33 energies (of 47 meV per formula unit on average), the differences from the RPA are 6% for r²SCAN+rVV10, 33% for r²SCAN, 13% for PBEsol, 35% for LDA and 50% for HSE06.", "A doped cell's stress-free phases are searched twice, the second time harder. So a lower form may remain.", "Another quasi-random arrangement of the dopants changed 84 energies between phases by 24% on average, and 28 meV per formula unit at most."], "energy_over_the_monoclinic_phase_meV_per_formula_unit": {"antipolar orthorhombic (Pbca)": {"r²SCAN+rVV10": 116.5, "r²SCAN": 140.8, "PBEsol": 128.9, "LDA": 113.9, "HSE06": 151.7, "methods_agree_on_the_sign": "yes"}}, "lowest_of_these": {"r²SCAN+rVV10": "monoclinic", "r²SCAN": "monoclinic", "PBEsol": "monoclinic", "LDA": "monoclinic", "HSE06": "monoclinic"}, "phases": {"polar orthorhombic (Pca2₁)": {"search": "PET-MAD relaxed 1 start, of which 0 kept this phase, and r²SCAN+rVV10 refined 1.", "not_found": "In r²SCAN+rVV10 it relaxed to a structure nearer to the monoclinic phase. It ended 0.20 Å rms from the pure monoclinic phase, with 0 atoms over 0.7 Å from its sites, and 26% of the way to the Pbcn phase. That end lies at +5.0 meV per formula unit from the monoclinic phase."}, "monoclinic (P2₁/c)": {"search": "PET-MAD relaxed 26 starts, of which 26 kept this phase, and r²SCAN+rVV10 refined 3.", "r²SCAN+rVV10": {"a_b_c_A": [5.453, 5.173, 5.099], "angles_deg": [89.9, 100.2, 90.0], "volume_per_cation_site_A3": 35.39, "by_element": {"Si": {"coordination": 4.0, "bond_A": 1.67, "bader_charge_e": 3.29}, "Hf": {"coordination": 6.4, "bond_A": 2.125, "bader_charge_e": 2.73}, "Zr": {"coordination": 6.4, "bond_A": 2.14, "bader_charge_e": 2.68}, "O": {"coordination": 3.0, "bond_A": 2.079, "bader_charge_e": -1.37}}, "mean_stress_in_the_plane_GPa": 5.7}, "r²SCAN": {"a_b_c_A": [5.479, 5.185, 5.113], "angles_deg": [89.9, 100.3, 90.0]}, "PBEsol": {"a_b_c_A": [5.441, 5.168, 5.095], "angles_deg": [90.0, 100.5, 90.0]}, "LDA": {"a_b_c_A": [5.384, 5.129, 5.051], "angles_deg": [90.0, 100.5, 90.0]}, "gap_eV": {"r²SCAN+rVV10": 4.3, "r²SCAN": 4.3, "PBEsol": 3.73, "LDA": 3.72, "HSE06": 5.43}}, "antipolar orthorhombic (Pbca)": {"search": "PET-MAD relaxed 17 starts, of which 17 kept this phase, and r²SCAN+rVV10 refined 1.", "r²SCAN+rVV10": {"a_b_c_A": [5.453, 5.173, 4.875], "volume_per_cation_site_A3": 34.38, "by_element": {"Si": {"coordination": 3.9, "bond_A": 1.676, "bader_charge_e": 3.27}, "Hf": {"coordination": 6.6, "bond_A": 2.151, "bader_charge_e": 2.73}, "Zr": {"coordination": 6.6, "bond_A": 2.161, "bader_charge_e": 2.69}, "O": {"coordination": 3.0, "bond_A": 2.093, "bader_charge_e": -1.37}}, "mean_stress_in_the_plane_GPa": 10.8}, "r²SCAN": {"a_b_c_A": [5.479, 5.185, 4.892]}, "PBEsol": {"a_b_c_A": [5.441, 5.168, 4.87]}, "LDA": {"a_b_c_A": [5.384, 5.129, 4.828]}, "gap_eV": {"r²SCAN+rVV10": 4.1, "r²SCAN": 4.1, "PBEsol": 3.57, "LDA": 3.56, "HSE06": 5.23}}, "tetragonal (P4₂/nmc)": {"search": "PET-MAD relaxed 1 start, of which 0 kept this phase, and r²SCAN+rVV10 refined 1.", "not_found": "In r²SCAN+rVV10 it relaxed to a structure nearer to the monoclinic phase. It ended 0.20 Å rms from the pure monoclinic phase, with 0 atoms over 0.7 Å from its sites, and 26% of the way to the Pbcn phase. That end lies at +15.6 meV per formula unit from the monoclinic phase."}, "best-oriented polar": {"search": "PET-MAD relaxed 2 starts, of which 0 kept this phase, and r²SCAN+rVV10 refined 1.", "not_found": "In r²SCAN+rVV10 it relaxed to a structure nearer to the Pbcn phase. It ended 0.31 Å rms from the pure Pbcn phase, with 1 atom over 0.7 Å from its sites, and 47% of the way to the polar phase. That end lies at +53.5 meV per formula unit from the monoclinic phase."}, "non-polar orthorhombic (Pbcn)": {"not_found": "It wasn't found without stress, so it wasn't tried as a film."}}, "r²SCAN+rVV10_structure_of_the_polar_start's_end": {"cell_A": [[10.906, 0.0, 0.0], [0.0, 10.347, 0.0], [-1.63, -0.108, 9.967]], "fractional_positions": {"Si": "0.0281 0.0319 0.0261; 0.2196 0.4710 0.2535", "Hf": "0.0213 0.0290 0.5031; 0.9750 0.2695 0.7828; 0.0168 0.5304 0.5068; 0.9776 0.7820 0.2771; 0.2734 0.2332 0.4952; 0.2624 0.7162 0.4900; 0.4850 0.2719 0.2777; 0.4765 0.2717 0.7763; 0.5176 0.5183 0.9996; 0.5155 0.5113 0.4993; 0.4852 0.7720 0.2725; 0.7330 0.9914 0.7797; 0.7637 0.2316 0.0006; 0.7717 0.2311 0.5031; 0.7634 0.7304 0.0061", "Zr": "0.9878 0.2742 0.2717; 0.0163 0.5279 0.0034; 0.9862 0.7867 0.7876; 0.2315 0.9745 0.2760; 0.2324 0.9732 0.7708; 0.2599 0.2289 0.0079; 0.2271 0.4742 0.7747; 0.2707 0.7207 0.0023; 0.5138 0.0226 0.0022; 0.5172 0.0195 0.5019; 0.4809 0.7687 0.7678; 0.7316 0.9846 0.2790; 0.7347 0.4807 0.2766; 0.7310 0.4832 0.7771; 0.7675 0.7333 0.5106", "O": "0.1796 0.0906 0.1104; 0.1115 0.1360 0.3666; 0.1903 0.1009 0.6112; 0.0818 0.1165 0.8890; 0.0683 0.4113 0.1685; 0.1657 0.3869 0.3907; 0.0567 0.4026 0.6656; 0.1362 0.3661 0.9116; 0.1976 0.5823 0.1219; 0.0947 0.6404 0.3701; 0.1892 0.5951 0.6121; 0.1096 0.6255 0.8718; 0.0502 0.9197 0.1581; 0.1385 0.8767 0.4077; 0.0580 0.9084 0.6645; 0.1534 0.8635 0.9082; 0.4318 0.1544 0.1139; 0.3599 0.1121 0.3642; 0.4376 0.1477 0.6158; 0.3465 0.1242 0.8684; 0.3020 0.3531 0.1870; 0.4187 0.3471 0.4366; 0.3086 0.3451 0.6662; 0.3869 0.3750 0.9181; 0.4448 0.6538 0.1092; 0.3284 0.5742 0.3568; 0.4363 0.6513 0.5964; 0.3604 0.6174 0.8621; 0.3078 0.8407 0.1669; 0.3899 0.8612 0.4123; 0.3056 0.8393 0.6602; 0.3966 0.8751 0.9089; 0.6889 0.0996 0.1105; 0.6099 0.1300 0.3634; 0.6897 0.0966 0.6052; 0.5980 0.1278 0.8651; 0.5589 0.4040 0.1678; 0.6506 0.3752 0.4133; 0.5584 0.4060 0.6736; 0.6379 0.3736 0.9162; 0.6910 0.5954 0.1090; 0.5989 0.6260 0.3640; 0.6875 0.5977 0.6108; 0.6073 0.6287 0.8655; 0.5571 0.9064 0.1685; 0.6405 0.8736 0.4134; 0.5603 0.9052 0.6682; 0.6503 0.8766 0.9150; 0.9457 0.1492 0.0928; 0.8628 0.1289 0.3620; 0.9400 0.1567 0.6121; 0.8297 0.1558 0.8419; 0.8162 0.3481 0.1654; 0.9025 0.3811 0.4107; 0.8102 0.3545 0.6633; 0.8881 0.3899 0.9149; 0.9417 0.6630 0.1121; 0.8529 0.6291 0.3681; 0.9416 0.6615 0.6169; 0.8574 0.6399 0.8670; 0.8043 0.8471 0.1706; 0.8902 0.8858 0.4171; 0.8109 0.8513 0.6813; 0.9190 0.9291 0.9228"}}, "run_times": ["one phase's search with PET-MAD, and its r²SCAN+rVV10 relaxations in our DFT code, 5 runs (96 atoms): 204 to 823 s each on 4 vCPUs (AMD EPYC).", "one phase's search with PET-MAD, and its r²SCAN+rVV10 relaxations in our DFT code, 5 runs (96 atoms): 282 to 672 s each on 8 vCPUs (AMD EPYC).", "tighter r²SCAN+rVV10 relaxations of the phases in our DFT code, 3 runs (96 atoms): 91 to 258 s each on 8 vCPUs (Intel Xeon).", "one phase's r²SCAN+rVV10 relaxations in our DFT code as a clamped film, with starts and steps from PET-MAD, 5 runs (96 atoms): 285 to 991 s each on 8 vCPUs (Intel Xeon).", "r²SCAN+rVV10 single points in our DFT code, with a search for lower electronic states and Bader charges (96 atoms): 1,189 s on 8 vCPUs (Intel Xeon).", "the phases, bands and saddle relaxed again in r²SCAN, in our DFT code, with steps from PET-MAD (96 atoms): 322 s on 8 vCPUs (Intel Xeon).", "tighter r²SCAN relaxations of the phases in our DFT code (96 atoms): 273 s on 8 vCPUs (Intel Xeon).", "r²SCAN single points in our DFT code, with a search for lower electronic states (96 atoms): 198 s on 8 vCPUs (Intel Xeon).", "the phases, bands and saddle relaxed again in PBEsol, in our DFT code, with steps from PET-MAD (96 atoms): 200 s on 8 vCPUs (Intel Xeon).", "tighter PBEsol relaxations of the phases in our DFT code (96 atoms): 111 s on 8 vCPUs (Intel Xeon).", "PBEsol single points in our DFT code, with a search for lower electronic states (96 atoms): 76 s on 8 vCPUs (Intel Xeon).", "the phases, bands and saddle relaxed again in LDA, in our DFT code, with steps from PET-MAD (96 atoms): 248 s on 8 vCPUs (Intel Xeon).", "tighter LDA relaxations of the phases in our DFT code (96 atoms): 65 s on 8 vCPUs (AMD EPYC).", "LDA single points in our DFT code, with a search for lower electronic states (96 atoms): 61 s on 8 vCPUs (Intel Xeon).", "HSE06 single points in our DFT code, with a search for lower electronic states (96 atoms): 899 s on 16 vCPUs (Intel Xeon)."]}